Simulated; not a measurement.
{"formula": "FeGaIrO6", "space_group": "P-31c", "property": "altermagnetism and spin splitting", "method": {"name": "r²SCAN+U (U = 2.5 eV on Fe)", "program": "dft", "known_error": "Its classing of a given order agreed with a second analysis for all 137 antiferromagnets in our tests, so it is as sure as the calculated order and structure."}, "notes": ["These values belong to the calculated collinear order, which may well not be the real one, and another order would have others.", "The values leave out spin–orbit coupling.", "The remaining notes are on the crystal's structure and ground state.", "A non-collinear magnetic order, of which none was calculated, may be lower.", "The ground state's band edges weren't searched for again with spin–orbit coupling, so its gap with that may be too wide. The ground state's two gaps alone don't show whether spin–orbit coupling has inverted the bands.", "With spin–orbit coupling a gap in r²SCAN+U is usually too narrow, unless the bands are inverted, so it needn't be nearer the real one than the gap without.", "The magnetic orders were compared without spin–orbit coupling, which is strong on Ir, and can change which is lowest.", "r²SCAN+U can choose the wrong magnetic order, or give one to a crystal that really has none."], "caution": "The crystal's structure or ground state is in some doubt; see the notes after the results.", "structure": {"cell": {"a": 4.989, "c": 8.651}, "sites": [["Fe", "2b", 0, 0, 0], ["Ga", "2c", "1/3", "2/3", 0.25], ["Ir", "2d", "2/3", "1/3", 0.25], ["O", "12i", 0.0059, 0.3459, 0.6292]], "relaxed_in": "r²SCAN+U (U = 2.5 eV on Fe)", "starting_structure": "a calculated one from the Alexandria database"}, "values": {"is_altermagnet": false, "largest_spin_moment_within_a_sphere_μB": 4.01, "best_other_order_less_best_altermagnet_meV_per_magnetic_atom": -60}, "ground_state": {"method": "r²SCAN+U", "program": "dft", "energy_above_hull_meV_per_atom": 88, "magnetic_order": "antiferromagnetic"}, "notes_on_the_results": {"notes": ["In the calculated order, spins are opposed in 2/3 of the Fe–Ir pairs at 3.60 Å and in none of the Fe–Fe pairs at 4.33 Å. The real crystal's pattern can be another.", "It isn't an altermagnet, since a translation takes one spin's atoms to the other's, which makes the two spins' bands the same at every k-point. Of the orders that were searched, the best altermagnet lies 60 meV per Fe or Ir atom higher. That compares the best order of each sort on the structure and k-points of the search's rougher runs, and so leaves out what each gains by relaxing.", "The remaining notes are on the crystal's structure and ground state.", "In its magnetic order, a distortion strains the crystal by up to 0.3% and shifts atoms by up to 0.02 Å, which is averaged out in the structure that is given.", "The crystal has moments on Ir, which has no U, and in our tests on such compounds so narrow a gap in r²SCAN+U was typically a seventh of HSE06's."]}}